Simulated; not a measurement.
{"formula": "PbO", "space_group": "Pbcm", "property": "point defect", "of": {"defect": "C on O's site"}, "method": {"name": "HSE06 supercell at one k-point, with the atoms held where r²SCAN+rVV10 left them after a search in PBEsol, and corrected for its size", "program": "VASP 6.6.1, with our DFT code for the band gap and the permittivities, and pydefect 0.10.1 for the correction", "known_error": "Only two deep acceptors' levels were checked, which were 0.06 and 0.13 eV deeper than measured."}, "notes": ["Charges from +4 to −2 were calculated, in a supercell of 64 atoms whose images lie 11.1 Å apart. There, at one mean-value k-point, away from Γ, VASP relaxed 22 defect structures with PBEsol, and then, with r²SCAN+rVV10, the best at each charge that the defect held. A relaxation stops, often at its first step in the second functional, once it is predicted to gain under 4 meV more in the first or 8 meV in the second, and that gain is counted. One that runs out of steps may have up to 50 meV left. The size correction (after Kumagai and Oba) uses a static permittivity of 9 to over 200 by axis.", "In such a compound of Pb, HSE06's gap may be too wide as well as too narrow, and the levels' depths err with it.", "The remaining notes are on the crystal's structure and ground state.", "The gap in r²SCAN+rVV10 is typically 20 to 30% too narrow, by our tests.", "With spin–orbit coupling a gap in r²SCAN+rVV10 is usually too narrow, so it needn't be nearer the real one than the gap without."], "caution": "Some of these results are doubtful; see the notes after them.", "structure": {"cell": {"a": 5.93, "b": 5.509, "c": 4.706}, "sites": [["Pb", "4d", 0.2298, 0.0109, 0.25], ["O", "4d", 0.1329, 0.407, 0.25]], "relaxed_in": "r²SCAN+rVV10", "starting_structure": "a measured one from the Crystallography Open Database"}, "values": {"host_band_gap_eV": 2.96, "stable_charges": null, "transition_levels": [{"charges": "+4/+3", "above_valence_band_eV": 0.54, "below_conduction_band_eV": 2.41}, {"charges": "+3/-2", "above_valence_band_eV": null, "below_conduction_band_eV": null}]}, "ground_state": {"method": "r²SCAN+rVV10", "program": "our DFT code", "energy_above_hull_meV_per_atom": 0, "magnetic_order": "none"}, "notes_on_the_results": {"notes": ["VASP then ran HSE06 on seven of the defect's structures and on the perfect cell, with the atoms held. Those are the states that were stable in r²SCAN or might become so, and the hybrid hasn't tested any other charge. The valence-band top is the perfect cell's highest level, moved by r²SCAN's step from its k-point to the true top, and the gap of 3.0 eV is HSE06's by our DFT code. These values leave out spin–orbit coupling, which narrows the ground state's gap by 0.12 eV.", "The study in r²SCAN has these doubts. The closed shell at a charge of 0 came out unstable beside a stable open one, from whose structure it wasn't started. So a lower form or spin of it may have been missed, and its energy and levels aren't settled. The hybrid ran only on its structures, so a level beside a charge of 0 isn't settled here either.", "As the Fermi level rises through the gap, the defect's charge seems to go from +4 to +3, then −2. (+4/+3) lies 0.54 eV above the valence-band top and 2.41 eV below the conduction-band bottom. (+3/−2) isn't settled, and came out 2.13 eV above the valence-band top and 0.82 eV below the conduction-band bottom. It takes more than one electron at once (negative U), and there the charge +2 lies 0.36 eV higher, +1 lies 0.18 eV higher, 0 lies 0.27 eV higher and −1 lies 0.10 eV higher.", "Counting from the valence-band top, the study from r²SCAN+rVV10's energies, in the same gap, has (+4/+3) at 0.57 eV; (+3/−1) at 2.00 eV; (−1/−2) at 2.03 eV. Not all of that study's levels are settled.", "At a charge of −2, it has 4 Pb at 2.29 to 2.34 Å, where O had 4 Pb at 2.23 to 2.46 Å. At a charge of +3, with one unpaired electron and 71% of the atoms' spin on two Pb, two O and one C, it has 2 O at 1.31 Å and 1 Pb at 2.33 Å, where O had 4 Pb at 2.23 to 2.46 Å (of which 3 Pb are now 2.64 to 4.58 Å away), and lies 2.0 Å off the site, and one Pb atom has moved 1.0 Å away from the defect's site. At a charge of +4, it has 1 O at 1.15 Å, where O had 4 Pb at 2.23 to 2.46 Å (of which 4 Pb are now 2.75 to 3.80 Å away), and lies 1.4 Å off the site, and 2 Pb atoms have moved 0.8 to 0.9 Å away from the defect's site.", "At a charge of +1, HSE06 leaves a force of 0.9 eV/Å, net of any in the perfect cell, on an atom of a localised state that misses being stable by 0.18 eV, so that state might gain up to some tenths of an eV by relaxing.", "No charge more positive than +4 was calculated, though it may reach one, so a level may be missing. At a charge of +3 it has moved so far that it is really an interstitial beside a vacancy. Only the nearest neighbours are listed, so longer bonds may be left out."]}, "run_times": {"this_property": ["Our DFT code, r²SCAN single point, 2 runs (8 atoms): 4 s (240 k-points) and 5 s (72 k-points) on 4 vCPUs (AMD EPYC 9R45).", "Our DFT code, r²SCAN single point with band energies, 5 runs (8 atoms): from 4 s (72 k-points, bands at 15 k-points) to 12 s (72 k-points, bands at 49 k-points) on 4 vCPUs, summing to 36 s.", "Our DFT code, HSE06 single point with band energies (8 atoms, 64 k-points, bands at 5 k-points): 53 s on 16 vCPUs (AMD EPYC).", "Our DFT code, r²SCAN DFPT Γ-point phonons, permittivity and Born charges with their ground state (8 atoms, 96 k-points, further k-points of its own for the field's response): 20 s on 16 vCPUs (AMD EPYC).", "Our DFT code, r²SCAN DFPT Γ-point phonons with their ground state (8 atoms, 384 k-points): 33 s on 16 vCPUs (AMD EPYC).", "pydefect, finite-size charge corrections, 30 runs: 3 to 4 s each on 4 vCPUs, summing to 1.7 min.", "Its runs, timed or not, include those on the perfect crystal, and the semilocal search for the defect's structures."]}}